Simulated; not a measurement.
{"formula": "TiSb", "space_group": "P6_3/mmc", "property": "surface energy and work function", "of": {"face": "(1 0 -1 2)", "termination": "Sb, with 2 Ti at 0.39 Å beneath it as cut"}, "method": {"name": "r²SCAN on a slab", "program": "dft", "known_error": "In our r²SCAN tests on four faces of Fe and Ni, work functions were 0.25 to 1.0 eV too low, and Fe's mean surface energy matched measurement; other magnets' are untested."}, "notes": ["Those differ slightly, which adds to the error of any difference between the runs, and can by itself fail a check.", "The slab was started in the crystal's magnetic order, and no other was tried at the face.", "The surface stress is rough: in our test on one face of a metal, it went from 0.8 to 1.9 N/m with the mesh and the thickness.", "The moments are sizes, for each element's outermost atoms, however deep those lie. Each is within a sphere whose radius is about 0.4 of its atom's shortest bond, so a change in that bond at the face changes the value by that alone.", "The cut breaks 15.8 Ti–Sb (2.81 Å) and 5.3 Ti–Ti (3.11 Å) bonds per nm², for the two new faces together.", "The slab is bare and stoichiometric. A learned potential (PET-OMat) chose its cut and starting positions, from which r²SCAN relaxed it, with its middle held. A reconstruction may have been missed, and no other thickness was tried.", "The values leave out spin–orbit coupling."], "caution": "The crystal's structure or ground state is in some doubt; see the notes after the results.", "structure": {"cell": {"a": 4.048, "c": 6.216}, "sites": [["Ti", "2a", 0, 0, 0], ["Sb", "2c", "1/3", "2/3", 0.25]], "relaxed_in": "r²SCAN", "starting_structure": "a measured one from the Crystallography Open Database", "slab": {"atoms": 24, "thickness_A": 14.0, "surface_cell": {"a": 4.04, "b": 9.38, "gamma": 90.0}}}, "values": {"surface_energy_J_per_m2": 1.15, "work_function_eV": 4.12, "tensile_surface_stress_averaged_over_directions_N_per_m": 1.0, "outer_atoms_move_out_from_slab_middle_A": {"Sb": 0.12}, "moment_within_spheres_of_topmost_atoms_μB": {"Ti": {"least": 0.2, "greatest": 1.04}}, "their_moment_within_spheres_in_the_crystal_μB": {"Ti": 0.31}}, "ground_state": {"method": "r²SCAN", "program": "dft", "energy_above_hull_meV_per_atom": 0, "magnetic_order": "antiferromagnetic", "kind_of_order_is_decided_in_this_method": false}, "notes_on_the_results": {"notes": ["The remaining notes are on the crystal's structure and ground state.", "Only estimates put some other structures of this formula higher, so one may still be lower. They rest partly on a stored DFT result in the DFT code's r²SCAN+rVV10, shifted by a fit to the scale of the DFT code's r²SCAN, and partly on structures that a learned potential relaxed, and DFT didn't.", "The magnetic order is undecided, since the lowest states are too close to rank with confidence. DFT often gives a metal weak moments that the real one lacks, so this one's may not be real."]}, "run_times": {"this_property": ["The learned potential PET-OMat, first guess at the structure, which DFT may not use (8 atoms): 8 s on 4 vCPUs (AMD EPYC).", "The learned potential PET-OMat, screening and relaxations of candidate slabs, 4 runs (at most 96 atoms): from 31 s (1 face) to 2.6 min (13 faces) on 16 vCPUs, summing to 4.3 min.", "r²SCAN relaxation in a fixed cell, 5 runs (spin-polarised, cell with vacuum): from 97 s (16 atoms, 54 k-points, 5 steps) to 5.2 min (32 atoms, 30 k-points, 4 steps) on 16 vCPUs (AMD EPYC), summing to 15 min.", "r²SCAN single point, 4 runs (spin-polarised): from 27 s (16 atoms, 616 k-points) to 4.3 min (24 atoms, 84 k-points, cell with vacuum) on 16 vCPUs (AMD EPYC), summing to 8.6 min.", "r²SCAN single point, 3 runs (8 atoms, spin-polarised): from 87 s (1,232 k-points) to 2.1 min (1,176 k-points) on 4 vCPUs (Intel Xeon), summing to 5.3 min.", "r²SCAN single point (32 atoms, 56 k-points, spin-polarised, cell with vacuum): 15 min on 16 vCPUs (AMD EPYC).", "Together these used 12 vCPU-hours.", "These runs were for 4 cuts of its faces together."]}}